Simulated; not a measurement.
{"formula": "AgBi5Nb4O18", "space_group": "Cm", "property": "relaxed structure and formation energy", "method": {"name": "r²SCAN", "program": "dft", "known_error": "On oxides and halides in our tests, it missed measured formation enthalpies by 0.07 eV per atom and volumes by 1% on average. Its competing phases and elements may have used any of our builds. Put on one zero, their energies agreed within 0.13 meV per atom in nine of ten, but about one magnetic run in fifty ended in another state."}, "notes": ["A learned potential took the relaxation's first steps, and DFT finished it. No distortion of lower symmetry was looked for, except any that an order of spins or orbitals brings, so the crystal may be unstable against one.", "The values with spin–orbit coupling rest on a further run, with no atom moved. All the others leave it out. In our tests on four compounds of Pb, formation energies lay 0.12 eV per atom below measured enthalpies on average without the coupling, and 0.03 below with it.", "The hull is built from a list of measured and predicted phases of these elements, in the same method. Most of those were relaxed by a learned potential and then loosely by DFT, which in a few left the potential's cell as it was.", "In our tests the cohesive energies of 22 transition metals missed by 0.4 eV per atom on average, and a compound carries its elements' errors in proportion.", "Without spin–orbit coupling, which lowers free atoms of Tl, Pb, Bi and Po, the cohesive energy is too high.", "A label such as Bi1 counts that element's sites, in the structure's order.", "The formation energy is relative to fcc Ag, rhombohedral Bi, bcc Nb and O₂ molecules.", "Our list of phases has no other structure of this formula, so none was compared.", "The relaxed crystal is itself among the listed phases, one from the Materials Project.", "r²SCAN puts Cu's and Ag's filled d levels too high, so such a compound's gap is typically 0.8 to 1.5 eV too narrow, and can close.", "With spin–orbit coupling a gap in r²SCAN is usually too narrow, so it needn't be nearer the real one than the gap without."], "values": {"formation_energy_eV_per_atom": -2.09, "energy_above_hull_meV_per_atom": 10, "cohesive_energy_eV_per_atom": 5.35, "band_gap_eV": 2.48, "gap_is_direct": false, "least_direct_gap_eV": 2.71, "density_g_per_cm3": 7.87, "volume_Å3_per_atom": 13.66, "magnetic_order": "none", "formation_energy_with_spin_orbit_eV_per_atom": -2.004, "band_gap_with_spin_orbit_eV": 2.25, "least_direct_gap_with_spin_orbit_eV": 2.45, "dimensions_of_bonding": 3, "is_polar": true, "nearest_neighbours_Å": {"Nb–O": 1.85, "Bi–O": 2.18, "Ag–O": 2.45}, "neighbours": {"Ag": "8 O at 2.45 to 2.77 Å [2 more O at 3.06 to 3.14 Å]", "Bi1": "8 O at 2.21 to 2.71 Å", "Bi2 and Bi3": "6 O at 2.18 to 2.60 Å [more O from 3.07 Å]", "Nb1 and Nb2": "6 O at 1.85 to 2.21 Å [NbO₆ octahedron, uneven bonds, angles 78 to 100°]", "O1 and O2": "2 Nb at 2.17 Å, 1 Bi at 2.21 to 2.23 Å and 1 Ag at 2.49 to 2.50 Å", "O3 and O10": "1 Nb at 1.86 to 1.87 Å and 2 Bi at 2.42 to 2.55 Å", "O4": "2 Nb at 1.85 and 2.14 Å (156° apart) and 1 Ag at 2.77 Å", "O5": "2 Nb at 1.91 and 2.05 Å (155° apart), 1 Ag at 2.68 Å and 1 Bi at 2.71 Å", "O6 and O7": "4 Bi at 2.18 to 2.60 Å", "O8": "2 Nb at 1.87 and 2.21 Å (152° apart), 1 Ag at 2.45 Å and 1 Bi at 2.64 Å", "O9": "2 Nb at 1.97 and 2.08 Å (148° apart) and 1 Bi at 2.41 Å"}, "shortest_distances_of_other_pairs_Å": {"Bi–Nb": 3.3, "Ag–Nb": 3.42, "Bi–Bi": 3.67, "Ag–Bi": 3.71, "Nb–Nb": 3.86}, "lowest_mixture_of_other_formulas": [{"formula": "BiNbO4", "space_group": "Pnna", "share_of_atoms": 0.686, "formation_energy_eV_per_atom": -2.304, "structure_is_from": "the Materials Project"}, {"formula": "Bi4Nb2O11", "space_group": "P-1", "share_of_atoms": 0.243, "formation_energy_eV_per_atom": -2.01, "structure_is_by_analogy": true}, {"formula": "Ag5BiO4", "space_group": "P2_1/c", "share_of_atoms": 0.071, "formation_energy_eV_per_atom": -0.448, "structure_is_from": "the Materials Project"}], "energy_above_that_mixture_meV_per_atom": 10}, "structure": {"cell": {"a": 5.502, "b": 25.062, "c": 5.548, "beta": 90.82}, "sites": [["Ag", "2a", 0.0002, 0, -0.0003], ["Bi", "2a", 0.4825, 0, 0.538], ["Bi", "4b", 0.0414, 0.3008, 0.5609], ["Bi", "4b", 0.4865, 0.2999, 0.0598], ["Nb", "4b", 0.0022, 0.0837, 0.4867], ["Nb", "4b", 0.5, 0.0849, 0.9927], ["O", "2a", 0.0877, 0, 0.4424], ["O", "2a", 0.4477, 0, 0.9347], ["O", "4b", 0.0815, 0.3434, 0.9502], ["O", "4b", 0.222, 0.0917, 0.1744], ["O", "4b", 0.2238, 0.4317, 0.2484], ["O", "4b", 0.2465, 0.2506, 0.2743], ["O", "4b", 0.2783, 0.2494, 0.7763], ["O", "4b", 0.2974, 0.4339, 0.7417], ["O", "4b", 0.3153, 0.0841, 0.6621], ["O", "4b", 0.4452, 0.343, 0.4717]], "relaxed_in": "r²SCAN", "before_relaxation": {"source": "a calculated one from the Materials Project", "space_group": "Cm", "cell": {"a": 5.57, "b": 25.267, "c": 5.608, "beta": 90.79}, "sites": [["Ag", "2a", 0, 0, 0], ["Bi", "2a", 0.4839, 0, 0.539], ["Bi", "4b", 0.0409, 0.3001, 0.5388], ["Bi", "4b", 0.4778, 0.2999, 0.0385], ["Nb", "4b", 0.0032, 0.0842, 0.4877], ["Nb", "4b", 0.4995, 0.0854, 0.9939], ["O", "2a", 0.0877, 0, 0.4457], ["O", "2a", 0.4483, 0, 0.9347], ["O", "4b", 0.0823, 0.342, 0.954], ["O", "4b", 0.2137, 0.0915, 0.1676], ["O", "4b", 0.2152, 0.4317, 0.2565], ["O", "4b", 0.2494, 0.2488, 0.2633], ["O", "4b", 0.2699, 0.2478, 0.7627], ["O", "4b", 0.3013, 0.4323, 0.7483], ["O", "4b", 0.3181, 0.086, 0.6589], ["O", "4b", 0.4407, 0.342, 0.4639]]}}, "notes_on_the_results": {"notes": ["Through its 8 O, Ag shares faces with 2 Nb, edges with 2 Bi and 4 Nb, and corners with 2 Bi and 2 Nb. Through its 8 O, Bi1 shares faces with 2 Nb, edges with 2 Ag and 4 Nb, and corners with 2 Ag and 2 Nb. Through their 6 O, Bi2 and Bi3 each share edges with 6 Bi, and corners with 2 Bi (Bi–O–Bi 116 to 118°) and 2 Nb. Through its 6 O, Nb1 shares a face with 1 Ag, edges with 2 Bi, and corners with 1 Ag, 2 Bi and 5 Nb (Nb–O–Nb 148 to 156°). Through its 6 O, Nb2 shares a face with 1 Bi, edges with 2 Ag, and corners with 3 Bi and 5 Nb (Nb–O–Nb 148 to 157°).", "No moments survive from a start with parallel spins.", "The band gap is indirect, from the zone-boundary point k = (0.5, 0.5, 0) to the zone-boundary point k = (0, 1, 0). The least direct gap lies at Γ. Here k is in the reciprocal axes of the conventional cell."]}, "run_times": {"relaxation_and_ground_state": ["The learned potential PET-MAD, first guess at the structure, which DFT may not use (28 atoms): 23 s on 4 vCPUs (Intel Xeon).", "r²SCAN single point, 3 runs (28 atoms): from 27 s (24 k-points) to 40 s (36 k-points, spin-polarised) on 4 vCPUs, summing to 1.7 min.", "r²SCAN relaxation (28 atoms, 36 k-points, 9 steps): 20 s on 16 vCPUs (AMD EPYC).", "r²SCAN single point with band energies, 2 runs (28 atoms, 36 k-points): 28 s (bands at 48 k-points) and 45 s (bands at 78 k-points) on 16 vCPUs (Intel Xeon).", "r²SCAN+SOC single point with band energies, 2 runs (28 atoms, 24 k-points): 31 s (bands at 12 k-points) and 33 s (with a search for the band edges over many further k-points) on 16 vCPUs (AMD EPYC).", "Together these used 50 vCPU-minutes."]}}